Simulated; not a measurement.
{"case": "B in place of Si at the interface of CoSi(001) on Si(001)", "method": "The results below are calculated by density functional theory, and not measured. Each follows the name of its functional. The learned potential PET-MAD relaxed 299 starting structures. From its lowest and displacements of the best, r²SCAN in our DFT code (PAW, 500 eV, Gaussian smearing of 0.1 eV) relaxed 28 to 0.02 eV/Å on a shifted 3×3 k-mesh, and gave the listed sites' values on 5×5. The slab has a dipole correction. Its two ends are held, at the distance that PET-MAD's relaxation or else the clean cell gave, unless r²SCAN's stress across it was over 0.3 GPa and so reset that. HSE06, also in our DFT code, ran on the whole cell at r²SCAN's structures. Its value is its difference from r²SCAN on 3×3, added to r²SCAN's. Taking that on 2×2 instead moves the energies and shifts that are given by up to 0.04 eV. For 5 of HSE06's sites our DFT code warned that a state with a gap or unpaired electrons might lie lower, which wasn't pursued. Band edges are the bulk crystal's in the same functional, placed in the cell by the potential at its atoms. For the lower density, only each region's lowest site, and any undistorted rival of a distorted one, were relaxed again by r²SCAN in a wider cell, with spin where they had it and values on 3×3. The meshes leave a change of under about 0.03 eV between the densities unresolved. A site has spin only where a moment is given. Nothing has spin–orbit coupling.", "check_against_measurements": "This method failed its check against measurements: r²SCAN missed 14 segregation and partition energies at silicides and germanides by 0.46 eV (root mean square), against 0.28 eV for guessing zero, though nearly all of those rest on one study each and about half weren't at equilibrium. Its shifts at the lowest site missed 22 measured changes in the effective barrier, mostly at unknown densities of dopant, by 0.26 eV, against 0.29 eV for guessing no change, and had the right sign for only 11 of the 15 that were 0.1 eV or more. No measurement tested the segregation energy from the semiconductor's interior, which site is lowest, the barriers themselves, or any value in HSE06 or at the lower density.", "numerical_checks": "In 24 cases at contacts, r²SCAN single points in VASP came within 0.08 eV of our DFT code's for one segregation energy each and any shift, and a finer k-mesh moved those by up to 0.04 eV. A longer search found no lower site for that energy but for a form of Se in Si that only a dense sheet can take. A slab thinner by a fifth moved four dopants' energies at one contact by up to 0.07 eV from the semiconductor's interior and 0.13 eV from the metal's.", "limits": "This is one ordered interface at 0 K, with one dopant atom in each cell. It has no steps, dislocations, vacancies, clusters or second phases, which can dominate a real sample, and nothing tests whether so much of the dopant would dissolve.", "interface": "Calculated figures here are r²SCAN's, unless another method is named. CoSi (FeSi type, space group P2_13, with a = 4.38 Å before straining) is laid with its (001) face on Si(001), and its [1 0 0] direction along the semiconductor's [3 1 0]. The semiconductor has r²SCAN's own lattice, and the contact is strained to fit it, by −1.8% both along that direction and across it. That leaves it under a mean compression of 5.9 GPa, which a relaxed film lacks. That stress raises a dopant's energy inside the contact by about 0.18 eV for each 5 Å³ that it adds, and does the opposite for one that shrinks the crystal. This orientation was picked because it fits a small cell, and needn't be the one in which a real film grows. The Si ends in a plane of 5 Si, with 1 bond between those atoms. The next plane has 4 Si and 3 Co, and the one over it 4 Si and 3 Co. The bonds from the semiconductor to the contact, up to 1.2 times the sum of the covalent radii, are 7 Si–Co of 2.18 to 2.45 Å and 5 Si–Si of 2.25 to 2.57 Å. The contact lacks 1 Co, whose site 1.7 Å over the boundary is empty. The slab has 29 Å of the semiconductor under 15 Å of the contact. The contact's far face is held on the strained crystal's sites, and is bare. The clean slab is calculated without spin, though r²SCAN would give that face, and more weakly the interface, moments of up to 1.0 μB an atom. Hydrogen closes every bond of the semiconductor's far face. The learned potential PET-MAD searched over where each crystal ends and how the two lie, with single atoms of Co and Si added or removed, and r²SCAN relaxed 10 of its lowest structures. The lowest of those was taken. Short anneals with that potential then found no lower arrangement of the same atoms. The search may have missed a lower structure, and kept only abrupt ones, so any mixing or further reaction of the two crystals is left out. The structure wasn't compared with a measured one.", "definitions": "The segregation energy is that of the cell with B on the lowest site found at the interface, less that with it on the lowest found in one side's interior, both in place of Si. It is negative where the dopant prefers the interface, which reaches from about 3.8 Å under the boundary to 4.6 Å over it. The boundary is the height at which Si, below, meets CoSi. The energies in sites count from that lowest site at the interface. Every cell is neutral and has one dopant, so in an interior too the dopants form a sheet. Its carriers can pass to the other side, 1 to 2 nm away, so that reference isn't a bulk crystal's at a set Fermi level. The shift is the doped cell's barrier for electrons less the clean cell's, from the electrostatic potential at the deep atoms of each side, so that it includes any band bending in the first 1 to 2 nm. The barrier for holes changes by as much the other way. A barrier lies between the Fermi level and a band edge of bulk Si, and is negative where the Fermi level is in that band. B was also tried in place of Co or as an interstitial, with DFT only where the potential put that near the lowest. Sites that replace different atoms are compared at the chemical potentials that the crystals Si and CoSi set.", "warnings": ["Some of these results are doubtful; see the notes after them."], "dopant_density_in_1e14_per_cm2": 1.35, "segregation_energy_eV": {"from the interior of Si": {"r2SCAN": -0.75, "HSE06": -0.94}, "from the interior of CoSi": {"r2SCAN": -1.19, "HSE06": -1.33}}, "electron_barrier_shift_eV": {"r2SCAN": 0.15, "HSE06": 0.24}, "lowest_site_at_the_interface": {"relaxed_in": "r2SCAN", "place": "the first atomic layer of Si", "sort": "in place of Si", "height_over_the_boundary_A": -0.6, "neighbours": "4 Si at 1.99 to 2.16 Å and 1 Co at 2.22 Å", "replaces_atom": 102}, "partition_energy_eV": {"inside CoSi less inside Si": {"r2SCAN": 0.44, "HSE06": 0.4}}, "barriers_eV": {"r2SCAN": {"clean": {"for electrons": 0.5, "for holes": 0.27}, "doped": {"for electrons": 0.65, "for holes": 0.12}}, "HSE06": {"clean": {"for electrons": 0.7, "for holes": 0.45}, "doped": {"for electrons": 0.94, "for holes": 0.21}}}, "at_a_lower_density_in_r2SCAN": {"dopant_density_in_1e14_per_cm2": 0.67, "segregation_energy_eV": {"from the interior of Si": -0.71, "from the interior of CoSi": -1.18}, "electron_barrier_shift_eV": 0.07, "neighbours_at_the_interface": "4 Si at 1.99 to 2.15 Å and 1 Co at 2.23 Å"}, "sites": [{"relaxed_in": "r2SCAN", "place": "the interior of Si", "sort": "in place of Si", "height_over_the_boundary_A": -15.8, "neighbours": "4 Si at 2.08 Å", "replaces_atom": 53, "counts_as_the_interface": false, "energy_eV": {"r2SCAN": 0.75, "HSE06": 0.94}, "raises_the_upper_ends_levels_against_the_lowers_by_eV": {"r2SCAN": -0.35}}, {"relaxed_in": "r2SCAN", "place": "the sixth atomic layer of Si", "sort": "in place of Si", "height_over_the_boundary_A": -7.6, "neighbours": "4 Si at 2.07 to 2.08 Å", "replaces_atom": 103, "counts_as_the_interface": false, "energy_eV": {"r2SCAN": 0.62}, "raises_the_upper_ends_levels_against_the_lowers_by_eV": {"r2SCAN": -0.29}}, {"relaxed_in": "r2SCAN", "place": "the third atomic layer of Si", "sort": "in place of Si", "height_over_the_boundary_A": -3.6, "neighbours": "4 Si at 2.04 to 2.07 Å", "replaces_atom": 106, "counts_as_the_interface": true, "energy_eV": {"r2SCAN": 0.39, "HSE06": 0.49}, "electron_barrier_shift_eV": {"r2SCAN": 0.28, "HSE06": 0.44}}, {"relaxed_in": "r2SCAN", "place": "the second atomic layer of Si", "sort": "in place of Si", "height_over_the_boundary_A": -2.3, "neighbours": "4 Si at 2.01 to 2.06 Å", "replaces_atom": 101, "counts_as_the_interface": true, "energy_eV": {"r2SCAN": 0.08, "HSE06": 0.16}, "electron_barrier_shift_eV": {"r2SCAN": 0.2, "HSE06": 0.29}}, {"relaxed_in": "r2SCAN", "place": "the second atomic layer of Si", "sort": "in place of Si", "height_over_the_boundary_A": -2.2, "neighbours": "4 Si at 2.03 to 2.09 Å", "replaces_atom": 113, "counts_as_the_interface": true, "energy_eV": {"r2SCAN": 0.16}, "electron_barrier_shift_eV": {"r2SCAN": 0.19}}, {"relaxed_in": "r2SCAN", "place": "the first atomic layer of Si", "sort": "in place of Si", "height_over_the_boundary_A": -0.9, "neighbours": "3 Si at 1.98 to 2.01 Å and 1 Co at 2.20 Å", "replaces_atom": 120, "counts_as_the_interface": true, "energy_eV": {"r2SCAN": 0.35}, "electron_barrier_shift_eV": {"r2SCAN": 0.12}}, {"relaxed_in": "r2SCAN", "place": "the first atomic layer of Si", "sort": "in place of Si", "height_over_the_boundary_A": -0.6, "neighbours": "4 Si at 1.99 to 2.16 Å and 1 Co at 2.22 Å", "replaces_atom": 102, "counts_as_the_interface": true, "energy_eV": {"r2SCAN": 0.0, "HSE06": 0.0}, "electron_barrier_shift_eV": {"r2SCAN": 0.15, "HSE06": 0.24}}, {"relaxed_in": "r2SCAN", "place": "the interior of CoSi", "sort": "in place of Si", "height_over_the_boundary_A": 7.6, "neighbours": "7 Co at 2.15 to 2.49 Å", "replaces_atom": 168, "counts_as_the_interface": false, "energy_eV": {"r2SCAN": 1.19, "HSE06": 1.33}}], "change_in_an_electrons_potential_energy": {"about": "In r²SCAN, with the dopant on that lowest site: the median over the other atoms in slices of 4 Å, against the deep atoms of Si.", "height_over_the_boundary_A": [-29, -27, -23, -18, -14, -10, -6, -2, 2, 6, 10, 14], "eV": [0.0, 0.0, 0.0, 0.0, 0.0, 0.0, 0.0, -0.03, -0.12, -0.14, -0.15, -0.15]}, "structures": {"about": "Cartesian positions in Å, both relaxed in r²SCAN. The doped one has the lowest site at the interface, and began from PET-MAD's relaxed structure. Atoms count from 1.", "cell": [[3.8496, 7.6993, 0.0], [-7.6993, 3.8496, 0.0], [0.0, 0.0, 58.6923]], "boundary_z": 37.16, "held_atoms": [1, 2, 9, 10, 17, 18, 25, 26, 33, 34, 41, 42, 43, 44, 45, 46, 47, 48, 49, 50, 178, 179, 180, 182, 194, 195, 196, 198, 210, 211, 212, 214, 226, 227, 228, 230], "clean": ["Si -3.829 6.080 7.873", "Si -1.905 1.882 9.159", "Si -1.904 3.811 10.519", "Si -7.679 3.849 11.878", "Si 0.021 1.924 13.240", "Si -1.904 9.620 14.601", "Si -5.753 3.846 15.962", "Si 0.022 7.696 17.323", "Si -3.830 9.929 7.874", "Si -1.904 5.732 9.159", "Si -1.904 7.661 10.519", "Si 0.021 3.849 11.879", "Si 0.021 5.774 13.240", "Si -5.753 5.771 14.601", "Si -5.753 7.696 15.962", "Si -3.828 3.846 17.324", "Si 0.020 2.230 7.873", "Si -1.905 9.581 9.159", "Si -5.754 3.811 10.518", "Si 0.021 7.698 11.879", "Si -3.829 1.924 13.240", "Si 1.946 5.771 14.601", "Si 1.946 7.696 15.962", "Si -3.829 7.696 17.323", "Si 0.021 6.080 7.873", "Si -5.754 5.732 9.159", "Si -5.754 7.661 10.519", "Si -3.829 3.849 11.879", "Si -3.829 5.774 13.240", "Si -1.904 1.921 14.601", "Si -1.904 3.846 15.962", "Si -7.678 3.846 17.323", "Si -3.830 2.230 7.874", "Si 1.945 5.731 9.159", "Si 1.945 7.661 10.518", "Si -3.829 7.698 11.879", "Si -3.829 9.623 13.239", "Si -1.904 5.771 14.601", "Si -1.904 7.696 15.962", "Si 0.021 3.846 17.323", "H -3.826 7.553 7.669", "H -3.830 5.512 6.500", "H -3.831 11.402 7.671", "H -3.829 9.362 6.501", "H 0.020 1.664 6.500", "H 0.020 3.703 7.671", "H 0.021 7.553 7.670", "H 0.020 5.512 6.501", "H -3.832 3.703 7.672", "H 0.020 9.363 6.501", "Si -3.828 1.921 18.685", "Si 1.947 5.771 20.046", "Si 1.946 7.696 21.409", "Si -3.828 7.695 22.769", "Si -3.828 9.619 24.131", "Si -1.904 5.769 25.495", "Si -1.896 7.696 26.853", "Si 0.022 3.841 28.216", "Si -3.829 5.772 18.684", "Si -1.903 1.921 20.047", "Si -1.903 3.847 21.406", "Si -7.677 3.845 22.770", "Si 0.023 1.923 24.127", "Si -1.901 9.620 25.490", "Si -5.760 3.848 26.849", "Si 0.030 7.693 28.215", "Si -3.828 9.621 18.685", "Si -1.903 5.772 20.045", "Si -1.903 7.696 21.408", "Si 0.022 3.848 22.767", "Si 0.021 5.770 24.132", "Si -5.754 5.773 25.491", "Si -5.749 7.695 26.856", "Si -3.837 3.843 28.205", "Si 0.021 1.922 18.685", "Si -1.903 9.620 20.046", "Si -5.753 3.846 21.407", "Si 0.021 7.695 22.770", "Si -3.828 1.923 24.127", "Si 1.947 5.770 25.493", "Si 1.947 7.700 26.847", "Si -3.818 7.703 28.214", "Si 0.022 5.771 18.685", "Si -5.753 5.771 20.046", "Si -5.752 7.696 21.407", "Si -3.828 3.848 22.767", "Si -3.828 5.770 24.131", "Si -1.903 1.923 25.485", "Si -1.904 3.841 26.854", "Si -7.685 3.850 28.214", "Si 0.037 5.765 29.576", "Si -5.725 5.769 30.919", "Si -5.728 7.651 32.331", "Si -3.755 3.859 33.682", "Si -3.792 5.690 35.198", "Si -1.944 1.487 36.476", "Si 0.002 9.621 29.571", "Si 1.949 5.749 30.962", "Si 1.902 7.710 32.267", "Si -3.838 7.621 33.759", "Si -3.823 9.678 34.870", "Si -1.711 5.568 36.480", "Si -3.810 5.770 29.559", "Si -1.923 1.934 30.922", "Si -1.865 3.855 32.295", "Si 0.017 0.043 33.549", "Si 0.028 1.855 35.079", "Si -1.949 10.173 36.168", "Si -3.838 9.629 29.580", "Si -1.887 5.770 30.927", "Si -1.968 7.688 32.290", "Si 0.049 3.785 33.686", "Si 0.029 5.771 34.926", "Si -5.797 4.877 36.425", "Si 0.023 1.919 29.582", "Si -1.923 9.628 30.945", "Si -5.700 3.867 32.291", "Si -0.055 7.716 33.617", "Si -3.817 1.930 35.003", "Si 1.966 6.255 36.094", "Co -3.832 5.383 37.632", "Co -3.439 4.027 40.076", "Si -3.963 3.160 38.072", "Si -1.637 4.432 38.571", "Si -1.385 10.235 40.223", "Co 0.557 9.239 41.066", "Co -3.681 5.507 42.386", "Co -5.770 4.152 43.321", "Si -3.857 3.250 42.433", "Si -5.412 4.900 41.013", "Si -1.705 4.574 43.246", "Co 0.460 2.083 40.098", "Co -1.904 2.204 38.768", "Si 0.053 1.230 38.068", "Si -5.483 6.405 38.768", "Si 2.504 8.209 40.227", "Co -3.295 11.165 41.134", "Co 0.163 3.585 42.372", "Co -1.927 2.234 43.304", "Si -0.019 1.337 42.443", "Si -1.570 3.022 40.986", "Si -5.553 6.489 43.258", "Co -1.801 9.410 38.209", "Co -1.541 7.832 40.181", "Co -3.883 7.968 38.936", "Si -1.975 7.296 37.899", "Si 0.173 8.391 38.738", "Si -3.247 6.234 40.152", "Co -1.379 5.354 41.065", "Co -1.764 9.378 42.384", "Co -3.851 8.003 43.318", "Si -1.946 7.094 42.431", "Si -3.505 8.777 41.060", "Si 0.209 8.432 43.248", "Co 2.091 7.487 37.998", "Co 2.332 5.929 40.223", "Co -0.019 6.004 38.900", "Si 1.916 5.112 38.070", "Si -3.643 10.364 38.839", "Si 0.586 4.335 40.214", "Co -5.215 7.259 41.098", "Co 2.079 7.446 42.384", "Co -0.003 6.079 43.305", "Si 1.910 5.168 42.444", "Si 0.335 6.871 41.021", "Si -3.636 10.350 43.280", "Co -3.446 3.994 44.604", "Si -1.346 10.110 44.659", "Co 0.562 9.206 45.533", "Co -3.684 5.516 46.835", "Co -3.450 3.989 49.058", "Co -5.773 4.162 47.757", "Si -3.866 3.248 46.883", "Si -5.429 4.934 45.490", "Si -1.706 4.576 47.707", "Si -1.355 10.111 49.108", "Co 0.557 9.191 49.954", "Co -3.693 5.511 51.265", "Co -5.783 4.149 52.192", "Si -3.873 3.242 51.314", "Si -5.441 4.929 49.966", "Si -1.716 4.569 52.143", "Co 0.398 2.072 44.608", "Si 2.499 8.188 44.657", "Co -3.289 11.131 45.537", "Co 0.164 3.591 46.835", "Co 0.400 2.064 49.058", "Co -1.924 2.237 47.756", "Si -0.018 1.324 46.885", "Si -1.579 3.009 45.485", "Si -5.556 6.501 47.708", "Si 2.494 8.187 49.108", "Co -3.292 11.116 49.954", "Co 0.156 3.586 51.265", "Co -1.933 2.224 52.192", "Si -0.023 1.317 51.314", "Si -1.592 3.004 49.966", "Si -5.565 6.494 52.143", "Co -1.525 7.842 44.607", "Si -3.271 6.260 44.659", "Co -1.362 5.352 45.532", "Co -1.760 9.365 46.833", "Co -1.524 7.838 49.057", "Co -3.848 8.011 47.756", "Si -1.941 7.096 46.882", "Si -3.505 8.782 45.490", "Si 0.219 8.425 47.707", "Si -3.280 6.262 49.108", "Co -1.368 5.342 49.954", "Co -1.769 9.360 51.265", "Co -3.858 7.999 52.192", "Si -1.948 7.091 51.314", "Si -3.516 8.778 49.966", "Si 0.209 8.419 52.143", "Co 2.320 5.916 44.613", "Si 0.576 4.338 44.659", "Co -5.214 7.277 45.536", "Co 2.088 7.441 46.833", "Co 2.325 5.914 49.057", "Co 0.001 6.087 47.756", "Si 1.907 5.172 46.884", "Si 0.344 6.859 45.483", "Si -3.631 10.350 47.708", "Si 0.570 4.337 49.108", "Co -5.217 7.267 49.954", "Co 2.081 7.435 51.265", "Co -0.008 6.074 52.192", "Si 1.902 5.167 51.314", "Si 0.333 6.853 49.966", "Si -3.640 10.344 52.143"], "doped": ["Si -3.829 6.080 8.005", "Si -1.905 1.882 9.291", "Si -1.910 3.812 10.651", "Si -7.686 3.851 12.010", "Si 0.009 1.926 13.371", "Si -1.917 9.624 14.732", "Si -5.770 3.850 16.094", "Si 0.003 7.701 17.455", "Si -3.830 9.929 8.006", "Si -1.904 5.732 9.291", "Si -1.910 7.661 10.651", "Si 0.013 3.851 12.011", "Si 0.009 5.776 13.371", "Si -5.767 5.774 14.732", "Si -5.771 7.699 16.094", "Si -3.847 3.851 17.455", "Si 0.020 2.230 8.005", "Si -1.905 9.581 9.291", "Si -5.760 3.812 10.650", "Si 0.013 7.700 12.011", "Si -3.840 1.926 13.371", "Si 1.933 5.774 14.732", "Si 1.929 7.699 16.094", "Si -3.847 7.701 17.455", "Si 0.021 6.080 8.006", "Si -5.754 5.732 9.291", "Si -5.760 7.661 10.651", "Si -3.836 3.851 12.010", "Si -3.840 5.776 13.371", "Si -1.917 1.925 14.733", "Si -1.921 3.850 16.094", "Si -7.697 3.851 17.455", "Si -3.830 2.230 8.006", "Si 1.945 5.731 9.291", "Si 1.940 7.661 10.651", "Si -3.836 7.700 12.011", "Si -3.840 9.626 13.371", "Si -1.917 5.774 14.733", "Si -1.921 7.699 16.094", "Si 0.002 3.851 17.455", "H -3.826 7.553 7.801", "H -3.830 5.512 6.633", "H -3.831 11.402 7.804", "H -3.829 9.362 6.633", "H 0.020 1.664 6.632", "H 0.020 3.703 7.803", "H 0.021 7.553 7.802", "H 0.020 5.512 6.633", "H -3.832 3.703 7.804", "H 0.020 9.363 6.633", "Si -3.851 1.927 18.817", "Si 1.922 5.778 20.178", "Si 1.918 7.702 21.540", "Si -3.858 7.703 22.901", "Si -3.862 9.626 24.264", "Si -1.940 5.779 25.625", "Si -1.936 7.705 26.985", "Si -0.023 3.847 28.353", "Si -3.852 5.776 18.816", "Si -1.928 1.927 20.178", "Si -1.932 3.854 21.538", "Si -7.708 3.853 22.904", "Si -0.013 1.934 24.260", "Si -1.936 9.629 25.623", "Si -5.800 3.857 26.980", "Si -0.007 7.701 28.343", "Si -3.851 9.626 18.816", "Si -1.928 5.778 20.177", "Si -1.932 7.702 21.539", "Si -0.009 3.856 22.898", "Si -0.013 5.779 24.264", "Si -5.790 5.783 25.623", "Si -5.791 7.704 26.992", "Si -3.882 3.863 28.340", "Si -0.002 1.927 18.816", "Si -1.928 9.627 20.178", "Si -5.783 3.853 21.539", "Si -0.008 7.703 22.901", "Si -3.862 1.931 24.259", "Si 1.911 5.778 25.626", "Si 1.909 7.710 26.977", "Si -3.860 7.716 28.348", "Si -0.001 5.777 18.816", "Si -5.778 5.777 20.178", "Si -5.781 7.703 21.538", "Si -3.859 3.855 22.899", "Si -3.863 5.778 24.263", "Si -1.940 1.935 25.619", "Si -1.946 3.855 26.988", "Si -7.724 3.858 28.345", "Si -0.003 5.774 29.708", "Si -5.786 5.804 31.069", "Si -5.793 7.680 32.510", "Si -3.773 3.886 33.785", "Si -3.594 5.691 35.334", "Si -1.970 1.483 36.510", "Si -0.040 9.633 29.691", "Si 1.906 5.753 31.103", "Si 1.819 7.702 32.416", "Si -3.860 7.619 33.890", "Si -3.931 9.694 34.965", "B -1.854 5.672 36.612", "Si -3.866 5.791 29.700", "Si -1.981 1.926 31.055", "Si -1.895 3.859 32.400", "Si -0.034 0.052 33.641", "Si 0.013 1.873 35.147", "Si -2.013 10.212 36.211", "Si -3.881 9.642 29.716", "Si -1.932 5.786 31.049", "Si -2.010 7.709 32.406", "Si -0.038 3.865 33.862", "Si -0.316 5.770 35.247", "Si -5.787 4.912 36.465", "Si -0.028 1.922 29.720", "Si -1.956 9.648 31.067", "Si -5.735 3.888 32.413", "Si -0.141 7.656 33.791", "Si -3.871 1.941 35.065", "Si 1.799 6.260 36.138", "Co -3.803 5.384 37.646", "Co -3.417 4.010 40.053", "Si -3.963 3.144 38.058", "Si -1.632 4.475 38.350", "Si -1.371 10.219 40.210", "Co 0.569 9.242 41.063", "Co -3.667 5.499 42.379", "Co -5.756 4.147 43.317", "Si -3.840 3.247 42.431", "Si -5.389 4.891 41.003", "Si -1.692 4.571 43.248", "Co 0.473 2.078 40.107", "Co -1.899 2.231 38.768", "Si 0.051 1.243 38.061", "Si -5.471 6.386 38.770", "Si 2.522 8.215 40.231", "Co -3.274 11.159 41.127", "Co 0.178 3.581 42.374", "Co -1.911 2.232 43.304", "Si -0.003 1.334 42.439", "Si -1.556 3.034 40.974", "Si -5.538 6.482 43.254", "Co -1.802 9.365 38.210", "Co -1.531 7.813 40.181", "Co -3.870 7.956 38.932", "Si -1.963 7.227 37.847", "Si 0.175 8.385 38.744", "Si -3.220 6.211 40.127", "Co -1.366 5.358 41.082", "Co -1.749 9.373 42.379", "Co -3.838 7.997 43.316", "Si -1.933 7.090 42.435", "Si -3.487 8.764 41.055", "Si 0.224 8.430 43.249", "Co 2.090 7.485 38.035", "Co 2.353 5.926 40.241", "Co -0.002 6.002 38.928", "Si 1.932 5.104 38.107", "Si -3.637 10.348 38.834", "Si 0.585 4.326 40.212", "Co -5.204 7.252 41.093", "Co 2.095 7.447 42.384", "Co 0.015 6.075 43.310", "Si 1.925 5.164 42.443", "Si 0.350 6.868 41.027", "Si -3.622 10.345 43.275", "Co -3.434 3.990 44.605", "Si -1.335 10.107 44.658", "Co 0.572 9.203 45.534", "Co -3.676 5.514 46.835", "Co -3.445 3.987 49.057", "Co -5.766 4.160 47.756", "Si -3.858 3.246 46.882", "Si -5.418 4.930 45.488", "Si -1.699 4.574 47.707", "Si -1.351 10.110 49.108", "Co 0.561 9.191 49.955", "Co -3.693 5.511 51.265", "Co -5.783 4.149 52.192", "Si -3.873 3.242 51.314", "Si -5.438 4.928 49.965", "Si -1.716 4.569 52.143", "Co 0.411 2.068 44.608", "Si 2.512 8.186 44.656", "Co -3.278 11.127 45.537", "Co 0.172 3.590 46.836", "Co 0.405 2.062 49.058", "Co -1.917 2.235 47.756", "Si -0.009 1.322 46.883", "Si -1.568 3.006 45.484", "Si -5.549 6.499 47.708", "Si 2.499 8.186 49.108", "Co -3.289 11.115 49.955", "Co 0.156 3.586 51.265", "Co -1.933 2.225 52.192", "Si -0.023 1.317 51.314", "Si -1.589 3.003 49.965", "Si -5.565 6.494 52.143", "Co -1.513 7.841 44.607", "Si -3.261 6.256 44.657", "Co -1.352 5.350 45.533", "Co -1.752 9.363 46.833", "Co -1.520 7.837 49.056", "Co -3.841 8.010 47.756", "Si -1.933 7.094 46.881", "Si -3.494 8.778 45.488", "Si 0.226 8.423 47.707", "Si -3.276 6.261 49.108", "Co -1.364 5.341 49.955", "Co -1.769 9.360 51.265", "Co -3.858 7.999 52.192", "Si -1.948 7.091 51.314", "Si -3.513 8.777 49.965", "Si 0.209 8.419 52.143", "Co 2.334 5.913 44.612", "Si 0.589 4.334 44.659", "Co -5.203 7.273 45.536", "Co 2.097 7.440 46.834", "Co 2.329 5.912 49.057", "Co 0.008 6.085 47.755", "Si 1.916 5.170 46.882", "Si 0.356 6.856 45.483", "Si -3.624 10.348 47.707", "Si 0.574 4.336 49.108", "Co -5.214 7.266 49.955", "Co 2.081 7.435 51.265", "Co -0.008 6.074 52.192", "Si 1.902 5.167 51.314", "Si 0.336 6.852 49.965", "Si -3.640 10.344 52.143"]}, "notes_on_the_results": {"warnings": ["On some of the other sites r²SCAN's Fermi level reaches a band edge, which limits their shifts.", "In r²SCAN the fit leaves CoSi under a mean pressure of 5.9 GPa, which can move a misfitting dopant's energy there by tenths of an eV from a relaxed film's.", "In r²SCAN a site about halfway to the interior of Si differs from the like site there by −0.14 eV, so that reference depends on its depth or its neighbours.", "With spin, a site in the third atomic layer of Si kept a moment, but the metal turned magnetic too. It is given without spin, and so lies somewhat too high."]}, "run_times": ["r²SCAN relaxation in our DFT code, 29 runs (230 to 231 atoms): 396 to 962 s each on 16 vCPUs (AMD EPYC).", "search of the dopant's sites with the learned potential PET-MAD (230 atoms): 1,538 s on 16 vCPUs (AMD EPYC).", "r²SCAN single point in our DFT code, 23 runs (2 to 230 atoms): 3 to 949 s each on 16 vCPUs (AMD EPYC).", "r²SCAN single point in our DFT code, 6 runs (230 to 460 atoms): 469 to 1,005 s each on 32 vCPUs (AMD EPYC).", "r²SCAN single point in our DFT code (230 atoms): 3,665 s on 32 vCPUs (AMD EPYC).", "HSE06 single point in our DFT code, 6 runs (230 atoms): 605 to 961 s each on 60 vCPUs (Intel Xeon).", "HSE06 single point in our DFT code, 6 runs (230 atoms): 362 to 436 s each on 32 vCPUs (AMD EPYC).", "r²SCAN relaxation in our DFT code, 4 runs (460 atoms): 338 to 711 s each on 32 vCPUs (AMD EPYC).", "r²SCAN band edges of a bulk crystal in our DFT code, 2 runs (2 atoms): 5 s each on 16 vCPUs (AMD EPYC).", "HSE06 band edges of a bulk crystal in our DFT code (2 atoms): 7 s on 16 vCPUs (AMD EPYC)."]}